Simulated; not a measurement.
{"formula": "KNd(CO3)2", "space_group": "Pmn2_1", "property": "relaxed structure and formation energy", "method": {"name": "r²SCAN", "program": "our DFT code", "known_error": "On compounds of trivalent lanthanides with 4f in the core in our tests, it missed measured volumes by 1.5% and five formation enthalpies by 0.1 eV per atom on average. Its competing phases and elements may have used any of our builds. Put on one zero, their energies agreed within 0.13 meV per atom in nine of ten, but about one magnetic run in fifty ended in another state."}, "notes": ["A learned potential took the relaxation's first steps, and DFT finished it. No distortion of lower symmetry was looked for, except any that an order of spins or orbitals brings, so the crystal may be unstable against one.", "The hull is built from a list of measured and predicted phases of these elements, in the same method. Most of those were relaxed by a learned potential and then loosely by DFT, which in a few left the potential's cell as it was.", "A label such as Nd1 counts that element's sites, in the structure's order.", "Nd is calculated as trivalent, with its 4f electrons held in the core, so their moment and levels are left out. Its PAW file is pslibrary's, regenerated with an added f projector that was set by agreement with VASP.", "Holding 4f in the core leaves false steps in formation energy from one lanthanide to the next. In our tests against measurement, and relative to La₂O₃, the sesquioxides in plain r²SCAN are bound too weakly by 0.4 eV for each Pr, 0.25 for Nd and 0.1 for Sm, and too strongly by up to 0.1 for Tb to Er and 0.2 for Tm. Gd's and Lu's, with 4f in the valence, are 0.15 and 0.2 too weak on that scale. The steps are smaller in alloys. The energy above the hull mostly cancels these steps. A frozen 4f shell overstates the lanthanides' contraction. In our r²SCAN tests against measured cells, insulators' volumes were typically 2% too large with Pr or Nd and 1 to 2% too small with Dy to Tm, against 0.5% too large with Y, La or Lu.", "The gap in r²SCAN is usually too narrow, but the 4f levels that are left out, above all Pr's and Tb's, can really lie inside a wide gap, and make the real one narrower still."], "caution": "Some of these results are doubtful; see the notes after them.", "values": {"formation_energy_eV_per_atom": -2.297, "energy_above_hull_meV_per_atom": 0, "band_gap_eV": 5.01, "gap_is_direct": false, "least_direct_gap_eV": 5.21, "density_g_per_cm3": 3.73, "volume_Å3_per_atom": 13.52, "magnetic_order_without_4f_moments": "none", "dimensions_of_bonding": 3, "is_polar": true, "nearest_neighbours_Å": {"C–O": 1.27, "Nd–O": 2.36, "K–O": 2.78}, "neighbours": {"K": "13 O at 2.78 to 3.68 Å [1 more O at 3.89 Å]", "Nd1": "9 O at 2.36 to 2.58 Å", "Nd2": "9 O at 2.36 to 2.56 Å", "C1, C2 and C3": "3 O at 1.27 to 1.29 Å", "O1 and O2": "1 C at 1.27 to 1.28 Å, 1 Nd at 2.36 Å and 2 K at 2.97 to 3.25 Å", "O3, O4 and O5": "1 C at 1.29 Å, 1 Nd at 2.47 to 2.48 Å and 2 K at 2.78 to 2.83 Å", "O6 and O8": "1 C at 1.28 to 1.29 Å, 2 Nd at 2.47 to 2.58 Å and 2 K at 3.29 to 3.58 Å", "O7": "1 C at 1.28 Å, 2 Nd at 2.52 and 2.56 Å and 1 K at 2.89 Å"}, "shortest_distances_of_other_pairs_Å": {"Nd–C": 2.87, "K–C": 3.17}, "lowest_mixture_of_other_formulas": [{"formula": "Nd2(CO3)3", "space_group": "I2_13", "share_of_atoms": 0.7, "formation_energy_eV_per_atom": -2.423, "structure_is_by_analogy": true}, {"formula": "K2CO3", "space_group": "P2_1/c", "share_of_atoms": 0.3, "formation_energy_eV_per_atom": -1.914, "structure_is_from": "the Materials Project"}], "energy_above_that_mixture_meV_per_atom": -26}, "structure": {"cell": {"a": 9.754, "b": 6.495, "c": 8.538}, "sites": [["K", "4b", 0.2377, 0.0456, 0], ["Nd", "2a", 0, 0.4666, 0.2325], ["Nd", "2a", 0, 0.5317, 0.7343], ["C", "2a", 0, 0.9091, 0.2305], ["C", "2a", 0, 0.9734, 0.7454], ["C", "4b", 0.2496, 0.5376, 0.9253], ["O", "2a", 0, 0.1048, 0.2122], ["O", "2a", 0, 0.1696, 0.7504], ["O", "2a", 0, 0.8667, 0.8729], ["O", "2a", 0, 0.8762, 0.6131], ["O", "4b", 0.1137, 0.8079, 0.2381], ["O", "4b", 0.1337, 0.4713, 0.4923], ["O", "4b", 0.1387, 0.4651, 0.984], ["O", "4b", 0.2455, 0.6164, 0.7863]], "relaxed_in": "r²SCAN", "before_relaxation": {"source": "a calculated one from the Materials Project", "space_group": "Pmn2_1", "cell": {"a": 9.755, "b": 6.491, "c": 8.495}, "sites": [["K", "4b", 0.2379, 0.0452, 0], ["Nd", "2a", 0, 0.463, 0.2329], ["Nd", "2a", 0, 0.5321, 0.7348], ["C", "2a", 0, 0.9056, 0.2309], ["C", "2a", 0, 0.9739, 0.7453], ["C", "4b", 0.2495, 0.539, 0.926], ["O", "2a", 0, 0.1023, 0.2138], ["O", "2a", 0, 0.1708, 0.75], ["O", "2a", 0, 0.867, 0.8741], ["O", "2a", 0, 0.8759, 0.6119], ["O", "4b", 0.1142, 0.8039, 0.2379], ["O", "4b", 0.1333, 0.47, 0.4934], ["O", "4b", 0.1386, 0.4638, 0.9844], ["O", "4b", 0.245, 0.6207, 0.7866]]}}, "notes_on_the_results": {"notes": ["Through its 9 O, each Nd shares edges with 2 Nd and 3 C, and corners with 2 Nd and 3 C. Through their 3 O, C1 and C2 each share an edge with 1 Nd, and a corner with 1 Nd. Through its 3 O, C3 shares edges with 2 Nd, and corners with 2 Nd. That count leaves out K.", "The formation energy is relative to bcc K, double hcp Nd, graphite and O₂ molecules.", "Another structure of this formula, one built by analogy with a form of KGdC₂O₆, in space group C2/c, lies 4 meV per atom above the crystal, which counts as a tie, and its volume is about 3% larger.", "The relaxed crystal is itself among the listed phases, one from the Materials Project, and the Materials Project or the COD lists a sample in its space group.", "No moments survive from a start with parallel spins.", "The band gap is indirect, from Γ to the zone-boundary point k = (0, 0.5, 0). The least direct gap lies at the zone-boundary point k = (0, 0.5, 0). Here k is in the reciprocal axes of the conventional cell."]}, "run_times": {"relaxation_and_ground_state": ["The learned potential PET-OMat, first guess at the structure, which DFT may not use (40 atoms): 17 s on 4 vCPUs (AMD EPYC).", "Our DFT code, r²SCAN single point, 2 runs (40 atoms): 21 s (24 k-points, spin-polarised) and 23 s (72 k-points) on 16 vCPUs (AMD EPYC).", "Our DFT code, r²SCAN relaxation (40 atoms, 24 k-points, 7 steps): 27 s on 16 vCPUs (AMD EPYC).", "Our DFT code, r²SCAN single point with band energies, 2 runs (40 atoms, 24 k-points): 23 s (bands at 16 k-points) and 36 s (bands at 57 k-points) on 16 vCPUs (AMD EPYC).", "Together these used 36 vCPU-minutes."]}}